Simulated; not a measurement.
{"material": "monolayer InSe on VTe₂", "family": "contacts to monolayer semiconductors", "design": {"channel": "InSe", "contact": "VTe2", "face": null}, "system": "monolayer InSe on VTe₂", "channel": "InSe", "contact": "VTe₂", "contact_structure": "1T", "contact_face": "(0001)", "method": "One unstrained sheet on a slab of the contact, relaxed in r²SCAN+rVV10 by our DFT code, with 0.1 eV of Gaussian smearing, from a structure that the learned potential PET-MAD had chosen and relaxed. The free sheet's HSE06 band edges, with spin–orbit shifts from r²SCAN in VASP, are placed by the electrostatic potential at the sheet's innermost atoms. The values are the cells' weighted mean.", "check_against_measurements": {"summary": "Against published spectra of 18 monolayers on clean conductors (such as those of Bruix et al.), hole barriers were 0.20 eV off (root mean square, and 0.64 at worst), and the change from one channel to another 0.13 eV off, while three monolayer transistors' electron barriers (Xing et al. and Liu et al.) were 0.16 to 0.63 eV under the calculated ones. The change from one contact to another is much less sure: in those spectra it was 0.23 eV off, no better than predicting no change (0.20), and in devices, mostly of thicker flakes that were calculated as one sheet, it was 0.34 eV off against 0.42, a gain that rests on one laboratory's series, with only 5 of 14 large calculated changes measured at half their size or more. One more measured contact gave no result, as its relaxation didn't settle. A later comparison, with one spectrum each of MoSSe, WSSe, PtTe₂, phosphorene, arsenene and PbI₂ (such as that of Sakano et al.), was worse: their hole barriers were 0.38 eV off (0.73 for phosphorene), and a change of channel 0.41 eV, against 0.73 for predicting none. Beyond those, only the dichalcogenides of Mo and W, PtSe₂, InSe and GaSe were compared. The other properties, the metallic compounds and most of the other contacts weren't.", "properties": {"electron barrier": {"bar": "missed, with an error of 0.23 eV in a change of contact in spectra, against 0.20 for predicting no change, though it met the bar in devices and, over all the spectra, for a change of channel", "least_change_taken_as_resolved": "0.45 eV"}, "hole barrier": {"bar": "missed, with an error of 0.23 eV in a change of contact in spectra, against 0.20 for predicting no change, though it met the bar in devices and, over all the spectra, for a change of channel", "least_change_taken_as_resolved": "0.45 eV"}}, "failed": {"a barrier's change between two contacts, against spectra": "an error in a change of 0.23 eV, against a bar of 0.40 and 0.20 for predicting no change, though it beat that against devices"}}, "limits": "This is an ideal, clean and static contact to an undoped sheet, unlike a metal that is evaporated straight onto one. The free sheet's edges are moved rigidly, which leaves out the contact's screening of the gap and the mixing of their states. Barriers read from transistors can be far lower. Only pure Fe, Co and Ni have spin, and no charge density wave is looked for, though a contact's free top layer can relax into one. The sheet can shift one thin slab's work function by up to about 0.3 eV.", "definitions": "The electron barrier is the sheet's conduction edge less the Fermi level, and the hole barrier the Fermi level less its valence edge. The spacing is between the two facing planes of atoms. The work of separation parts the two without letting either relax.", "free_sheet": {"structure": "GaSe type", "lattice_A": [4.007, 4.007], "ionisation_energy_eV": 6.473, "electron_affinity_eV": 4.061}, "values": {"electron_barrier_eV": 0.781, "hole_barrier_eV": 1.631, "work_function_of_slab_underside_eV": 4.83, "vacuum_level_change_on_adding_sheet_eV": 0.029, "rigid_work_of_separation_J_per_m2": 0.235, "spacing_between_outer_planes_A": 3.634}, "cells": [{"contact_thickness": "2 layers", "contact_strains": [-0.0152, -0.0152], "area_A2": 97.34, "weight": 0.3, "values": {"electron_barrier_eV": 0.738, "hole_barrier_eV": 1.674, "work_function_of_slab_underside_eV": 4.77, "vacuum_level_change_on_adding_sheet_eV": 0.046, "rigid_work_of_separation_J_per_m2": 0.235, "spacing_between_outer_planes_A": 3.645}, "largest_force_eV_per_A": 0.006, "structure_from_learned_potential": {"cell_A": [[-2.004, 10.411, 0.0], [-8.014, -6.941, 0.0], [0.0, 0.0, 33.563]], "symbols": ["In", "In", "Se", "Se", "In", "In", "Se", "Se", "In", "In", "Se", "Se", "In", "In", "Se", "Se", "In", "In", "Se", "Se", "In", "In", "Se", "Se", "In", "In", "Se", "Se", "Te", "Te", "Te", "Te", "Te", "Te", "Te", "Te", "Te", "V", "V", "V", "V", "V", "V", "V", "V", "V", "Te", "Te", "Te", "Te", "Te", "Te", "Te", "Te", "Te", "Te", "Te", "Te", "Te", "Te", "Te", "Te", "Te", "Te", "V", "V", "V", "V", "V", "V", "V", "V", "V", "Te", "Te", "Te", "Te", "Te", "Te", "Te", "Te", "Te"], "positions_A": [[-8.002, 5.324, 25.27], [-7.994, 5.32, 22.472], [-8.015, 7.641, 26.546], [-8.002, 7.619, 21.161], [-10.013, 8.792, 25.247], [-10.008, 8.782, 22.443], [-10.015, 11.099, 26.544], [-10.002, 11.104, 21.162], [-6.009, 8.79, 25.261], [-6.003, 8.769, 22.462], [-6.01, 11.105, 26.544], [-6.013, 11.089, 21.194], [-8.015, 12.268, 25.266], [-8.014, 12.259, 22.467], [-8.01, 14.575, 26.563], [-8.005, 14.569, 21.169], [-1.997, 8.79, 25.261], [-1.983, 8.785, 22.463], [-1.999, 11.106, 26.542], [-1.996, 11.115, 21.202], [-4.006, 12.268, 25.267], [-4.01, 12.262, 22.47], [-3.995, 14.581, 26.549], [-4.009, 14.568, 21.166], [-6.009, 15.728, 25.273], [-6.002, 15.712, 22.474], [-6.007, 18.048, 26.545], [-5.988, 18.027, 21.193], [-1.345, 6.916, 17.557], [-4.005, 4.612, 17.567], [-0.658, 3.445, 17.557], [-6.675, 2.289, 17.566], [-3.324, 1.144, 17.541], [-0.002, -0.035, 17.539], [-6.01, -1.167, 17.559], [-4.687, 8.089, 17.542], [-7.351, 5.762, 17.567], [-2.001, 4.984, 15.83], [-4.675, 2.682, 15.832], [-1.326, 1.522, 15.814], [-7.348, 0.362, 15.831], [-4.014, -0.788, 15.816], [-2.672, 8.449, 15.815], [-6.673, -3.106, 15.83], [-5.347, 6.142, 15.833], [-8.006, 3.829, 15.831], [-8.011, -1.565, 14.107], [-2.669, 3.065, 14.102], [-7.334, -5.035, 14.102], [-5.345, 0.757, 14.102], [-2.001, -0.408, 14.095], [-8.677, 1.904, 14.102], [-4.674, -2.722, 14.102], [-3.341, 6.525, 14.103], [-6.008, 4.22, 14.105], [-1.336, 6.941, 10.454], [-4.007, 4.627, 10.454], [-0.668, 3.47, 10.454], [-6.679, 2.314, 10.454], [-3.339, 1.157, 10.454], [0.0, 0.0, 10.454], [-6.011, -1.157, 10.454], [-4.675, 8.097, 10.454], [-7.346, 5.784, 10.454], [-2.004, 5.013, 8.729], [-4.675, 2.699, 8.729], [-1.336, 1.542, 8.729], [-7.346, 0.386, 8.729], [-4.007, -0.771, 8.729], [-2.671, 8.483, 8.729], [-6.679, -3.085, 8.729], [-5.343, 6.169, 8.729], [-8.014, 3.856, 8.729], [-8.014, -1.542, 7.0], [-2.671, 3.085, 7.0], [-7.346, -5.013, 7.0], [-5.343, 0.771, 7.0], [-2.004, -0.386, 7.0], [-8.682, 1.928, 7.0], [-4.675, -2.699, 7.0], [-3.339, 6.555, 7.0], [-6.011, 4.242, 7.0]]}, "structure_after_dft": {"cell_A": [[-2.004, 10.411, 0.0], [-8.014, -6.941, 0.0], [0.0, 0.0, 33.563]], "symbols": ["In", "In", "Se", "Se", "In", "In", "Se", "Se", "In", "In", "Se", "Se", "In", "In", "Se", "Se", "In", "In", "Se", "Se", "In", "In", "Se", "Se", "In", "In", "Se", "Se", "Te", "Te", "Te", "Te", "Te", "Te", "Te", "Te", "Te", "V", "V", "V", "V", "V", "V", "V", "V", "V", "Te", "Te", "Te", "Te", "Te", "Te", "Te", "Te", "Te", "Te", "Te", "Te", "Te", "Te", "Te", "Te", "Te", "Te", "V", "V", "V", "V", "V", "V", "V", "V", "V", "Te", "Te", "Te", "Te", "Te", "Te", "Te", "Te", "Te"], "positions_A": [[-8.002, 5.316, 25.178], [-7.998, 5.32, 22.392], [-8.016, 7.632, 26.448], [-8.007, 7.62, 21.094], [-10.013, 8.786, 25.158], [-10.013, 8.786, 22.366], [-10.011, 11.093, 26.447], [-10.005, 11.107, 21.096], [-6.009, 8.781, 25.174], [-6.01, 8.774, 22.39], [-6.008, 11.098, 26.445], [-6.015, 11.092, 21.126], [-8.012, 12.262, 25.177], [-8.015, 12.264, 22.391], [-8.01, 14.57, 26.464], [-8.009, 14.571, 21.096], [-1.994, 8.785, 25.175], [-1.987, 8.786, 22.391], [-1.999, 11.102, 26.444], [-2.0, 11.112, 21.131], [-4.006, 12.262, 25.176], [-4.01, 12.266, 22.392], [-3.997, 14.575, 26.449], [-4.013, 14.573, 21.097], [-6.01, 15.721, 25.179], [-6.009, 15.717, 22.394], [-6.005, 18.04, 26.446], [-5.994, 18.033, 21.126], [-1.344, 6.925, 17.473], [-4.004, 4.624, 17.482], [-0.652, 3.462, 17.472], [-6.678, 2.304, 17.481], [-3.326, 1.161, 17.439], [0.002, -0.02, 17.434], [-6.014, -1.15, 17.476], [-4.688, 8.1, 17.439], [-7.347, 5.778, 17.48], [-2.003, 4.997, 15.73], [-4.686, 2.715, 15.732], [-1.313, 1.557, 15.715], [-7.353, 0.382, 15.73], [-4.035, -0.764, 15.717], [-2.668, 8.446, 15.716], [-6.667, -3.084, 15.73], [-5.353, 6.144, 15.732], [-7.987, 3.849, 15.73], [-8.013, -1.548, 14.021], [-2.673, 3.082, 14.015], [-7.329, -5.016, 14.015], [-5.351, 0.779, 14.014], [-2.003, -0.391, 14.024], [-8.678, 1.922, 14.016], [-4.674, -2.706, 14.016], [-3.345, 6.535, 14.013], [-6.008, 4.237, 14.002], [-1.336, 6.941, 10.627], [-4.007, 4.627, 10.627], [-0.668, 3.47, 10.627], [-6.679, 2.314, 10.627], [-3.339, 1.157, 10.627], [0.0, 0.0, 10.627], [-6.011, -1.157, 10.627], [-4.675, 8.097, 10.627], [-7.346, 5.784, 10.627], [-2.004, 5.013, 8.917], [-4.675, 2.699, 8.917], [-1.336, 1.542, 8.917], [-7.346, 0.386, 8.917], [-4.007, -0.771, 8.917], [-2.671, 8.483, 8.917], [-6.679, -3.085, 8.917], [-5.343, 6.169, 8.917], [-8.014, 3.856, 8.917], [-8.014, -1.542, 7.178], [-2.671, 3.085, 7.178], [-7.346, -5.013, 7.178], [-5.343, 0.771, 7.178], [-2.004, -0.386, 7.178], [-8.682, 1.928, 7.178], [-4.675, -2.699, 7.178], [-3.339, 6.555, 7.178], [-6.011, 4.242, 7.178]]}}, {"contact_thickness": "2 layers", "contact_strains": [0.0065, 0.0065], "area_A2": 180.78, "weight": 0.7, "values": {"electron_barrier_eV": 0.799, "hole_barrier_eV": 1.613, "work_function_of_slab_underside_eV": 4.856, "vacuum_level_change_on_adding_sheet_eV": 0.021, "rigid_work_of_separation_J_per_m2": 0.234, "spacing_between_outer_planes_A": 3.629}, "largest_force_eV_per_A": 0.037, "structure_from_learned_potential": {"cell_A": [[-4.007, 13.881, 0.0], [-10.018, -10.411, 0.0], [0.0, 0.0, 33.17]], "symbols": ["In", "In", "Se", "Se", "In", "In", "Se", "Se", "In", "In", "Se", "Se", "In", "In", "Se", "Se", "In", "In", "Se", "Se", "In", "In", "Se", "Se", "In", "In", "Se", "Se", "In", "In", "Se", "Se", "In", "In", "Se", "Se", "In", "In", "Se", "Se", "In", "In", "Se", "Se", "In", "In", "Se", "Se", "In", "In", "Se", "Se", "Te", "Te", "Te", "Te", "Te", "Te", "Te", "Te", "Te", "Te", "Te", "Te", "Te", "Te", "Te", "Te", "V", "V", "V", "V", "V", "V", "V", "V", "V", "V", "V", "V", "V", "V", "V", "V", "Te", "Te", "Te", "Te", "Te", "Te", "Te", "Te", "Te", "Te", "Te", "Te", "Te", "Te", "Te", "Te", "Te", "Te", "Te", "Te", "Te", "Te", "Te", "Te", "Te", "Te", "Te", "Te", "Te", "Te", "Te", "Te", "V", "V", "V", "V", "V", "V", "V", "V", "V", "V", "V", "V", "V", "V", "V", "V", "Te", "Te", "Te", "Te", "Te", "Te", "Te", "Te", "Te", "Te", "Te", "Te", "Te", "Te", "Te", "Te"], "positions_A": [[-19.547, -9.12, 24.856], [-19.54, -9.123, 22.054], [-19.544, -6.816, 26.16], [-19.547, -6.796, 20.785], [-21.546, -5.647, 24.89], [-21.538, -5.641, 22.093], [-21.556, -3.33, 26.165], [-21.558, -3.326, 20.802], [-23.562, -2.18, 24.875], [-23.568, -2.18, 22.078], [-23.56, 0.138, 26.146], [-23.569, 0.126, 20.78], [-17.545, -5.651, 24.876], [-17.544, -5.656, 22.076], [-17.548, -3.341, 26.167], [-17.545, -3.342, 20.786], [-19.548, -2.182, 24.878], [-19.545, -2.183, 22.079], [-19.559, 0.131, 26.162], [-19.534, 0.12, 20.778], [-21.553, 1.282, 24.856], [-21.548, 1.274, 22.054], [-21.558, 3.594, 26.143], [-21.547, 3.587, 20.771], [-15.545, -2.186, 24.88], [-15.539, -2.197, 22.08], [-15.539, 0.126, 26.17], [-15.517, 0.116, 20.796], [-17.545, 1.274, 24.884], [-17.531, 1.257, 22.085], [-17.555, 3.591, 26.165], [-17.525, 3.572, 20.816], [-19.551, 4.754, 24.871], [-19.548, 4.734, 22.072], [-19.557, 7.063, 26.166], [-19.559, 7.05, 20.791], [-11.544, -2.181, 24.864], [-11.545, -2.192, 22.063], [-11.525, 0.13, 26.152], [-11.526, 0.127, 20.779], [-13.537, 1.284, 24.883], [-13.519, 1.276, 22.086], [-13.531, 3.598, 26.17], [-13.525, 3.606, 20.828], [-15.544, 4.753, 24.905], [-15.538, 4.741, 22.115], [-15.547, 7.076, 26.165], [-15.563, 7.051, 20.825], [-17.559, 8.23, 24.887], [-17.567, 8.214, 22.091], [-17.546, 10.545, 26.166], [-17.558, 10.518, 20.785], [-3.026, 10.421, 17.223], [-5.512, 7.813, 17.25], [-1.993, 6.932, 17.223], [-8.02, 5.194, 17.244], [-4.485, 4.338, 17.214], [-0.993, 3.456, 17.167], [-10.543, 2.594, 17.218], [-7.007, 1.741, 17.23], [-3.499, 0.887, 17.177], [-0.023, 0.004, 17.166], [-9.524, -0.872, 17.234], [-6.014, -1.724, 17.23], [-2.522, -2.58, 17.215], [-8.518, -4.36, 17.218], [-5.023, -5.213, 17.245], [-7.533, -7.835, 17.197], [-3.509, 8.38, 15.547], [-6.014, 5.782, 15.555], [-2.503, 4.919, 15.505], [-8.522, 3.17, 15.543], [-5.019, 2.318, 15.512], [-1.51, 1.442, 15.464], [-11.027, 0.564, 15.533], [-7.52, -0.291, 15.54], [-4.022, -1.157, 15.513], [-4.521, 11.843, 15.505], [-10.014, -2.898, 15.533], [-6.514, -3.763, 15.543], [-7.022, 9.248, 15.556], [-9.01, -6.37, 15.495], [-9.517, 6.639, 15.544], [-12.024, 4.031, 15.494], [-11.525, -1.454, 13.849], [-4.018, 6.37, 13.847], [-10.513, -4.909, 13.823], [-6.522, 3.769, 13.848], [-3.019, 2.903, 13.806], [-9.507, -8.392, 13.798], [-9.019, 1.152, 13.85], [-5.525, 0.289, 13.833], [-2.018, -0.595, 13.806], [-12.523, 2.003, 13.823], [-8.011, -2.316, 13.85], [-4.513, -3.195, 13.849], [-5.022, 9.812, 13.847], [-6.995, -5.787, 13.84], [-7.512, 7.226, 13.863], [-10.005, 4.621, 13.839], [-3.005, 10.411, 10.386], [-5.51, 7.808, 10.386], [-2.004, 6.941, 10.386], [-8.014, 5.205, 10.386], [-4.508, 4.338, 10.386], [-1.002, 3.47, 10.386], [-10.519, 2.603, 10.386], [-7.012, 1.735, 10.386], [-3.506, 0.868, 10.386], [0.0, 0.0, 10.386], [-9.517, -0.868, 10.386], [-6.011, -1.735, 10.386], [-2.504, -2.603, 10.386], [-8.515, -4.338, 10.386], [-5.009, -5.205, 10.386], [-7.513, -7.808, 10.386], [-3.506, 8.386, 8.698], [-6.011, 5.784, 8.698], [-2.504, 4.916, 8.698], [-8.515, 3.181, 8.698], [-5.009, 2.314, 8.698], [-1.503, 1.446, 8.698], [-11.02, 0.578, 8.698], [-7.513, -0.289, 8.698], [-4.007, -1.157, 8.698], [-4.508, 11.857, 8.698], [-10.018, -2.892, 8.698], [-6.512, -3.76, 8.698], [-7.012, 9.254, 8.698], [-9.016, -6.362, 8.698], [-9.517, 6.651, 8.698], [-12.021, 4.049, 8.698], [-11.52, -1.446, 7.0], [-4.007, 6.362, 7.0], [-10.519, -4.916, 7.0], [-6.512, 3.76, 7.0], [-3.005, 2.892, 7.0], [-9.517, -8.386, 7.0], [-9.016, 1.157, 7.0], [-5.51, 0.289, 7.0], [-2.004, -0.578, 7.0], [-12.522, 2.024, 7.0], [-8.014, -2.314, 7.0], [-4.508, -3.181, 7.0], [-5.009, 9.832, 7.0], [-7.012, -5.784, 7.0], [-7.513, 7.23, 7.0], [-10.018, 4.627, 7.0]]}, "structure_after_dft": {"cell_A": [[-4.007, 13.881, 0.0], [-10.018, -10.411, 0.0], [0.0, 0.0, 33.17]], "symbols": ["In", "In", "Se", "Se", "In", "In", "Se", "Se", "In", "In", "Se", "Se", "In", "In", "Se", "Se", "In", "In", "Se", "Se", "In", "In", "Se", "Se", "In", "In", "Se", "Se", "In", "In", "Se", "Se", "In", "In", "Se", "Se", "In", "In", "Se", "Se", "In", "In", "Se", "Se", "In", "In", "Se", "Se", "In", "In", "Se", "Se", "Te", "Te", "Te", "Te", "Te", "Te", "Te", "Te", "Te", "Te", "Te", "Te", "Te", "Te", "Te", "Te", "V", "V", "V", "V", "V", "V", "V", "V", "V", "V", "V", "V", "V", "V", "V", "V", "Te", "Te", "Te", "Te", "Te", "Te", "Te", "Te", "Te", "Te", "Te", "Te", "Te", "Te", "Te", "Te", "Te", "Te", "Te", "Te", "Te", "Te", "Te", "Te", "Te", "Te", "Te", "Te", "Te", "Te", "Te", "Te", "V", "V", "V", "V", "V", "V", "V", "V", "V", "V", "V", "V", "V", "V", "V", "V", "Te", "Te", "Te", "Te", "Te", "Te", "Te", "Te", "Te", "Te", "Te", "Te", "Te", "Te", "Te", "Te"], "positions_A": [[-19.544, -9.126, 24.856], [-19.539, -9.125, 22.067], [-19.543, -6.82, 26.147], [-19.544, -6.8, 20.802], [-21.546, -5.653, 24.884], [-21.537, -5.643, 22.101], [-21.555, -3.337, 26.152], [-21.56, -3.326, 20.823], [-23.562, -2.184, 24.879], [-23.568, -2.175, 22.095], [-23.562, 0.135, 26.14], [-23.573, 0.127, 20.795], [-17.544, -5.655, 24.873], [-17.546, -5.651, 22.086], [-17.547, -3.346, 26.156], [-17.547, -3.342, 20.795], [-19.547, -2.19, 24.874], [-19.542, -2.185, 22.088], [-19.558, 0.125, 26.146], [-19.543, 0.118, 20.797], [-21.555, 1.278, 24.855], [-21.556, 1.276, 22.066], [-21.558, 3.588, 26.137], [-21.55, 3.586, 20.784], [-15.546, -2.191, 24.875], [-15.546, -2.196, 22.089], [-15.538, 0.122, 26.153], [-15.525, 0.116, 20.812], [-17.545, 1.27, 24.878], [-17.539, 1.257, 22.094], [-17.553, 3.586, 26.152], [-17.537, 3.574, 20.834], [-19.551, 4.746, 24.871], [-19.556, 4.737, 22.085], [-19.556, 7.058, 26.151], [-19.561, 7.052, 20.811], [-11.542, -2.185, 24.86], [-11.547, -2.184, 22.072], [-11.525, 0.126, 26.14], [-11.527, 0.132, 20.794], [-13.535, 1.28, 24.878], [-13.524, 1.276, 22.093], [-13.531, 3.594, 26.155], [-13.526, 3.605, 20.844], [-15.544, 4.75, 24.895], [-15.544, 4.745, 22.115], [-15.548, 7.071, 26.155], [-15.562, 7.061, 20.843], [-17.556, 8.225, 24.882], [-17.57, 8.223, 22.098], [-17.546, 10.541, 26.15], [-17.56, 10.528, 20.801], [-3.026, 10.408, 17.189], [-5.509, 7.812, 17.213], [-1.982, 6.934, 17.191], [-8.015, 5.196, 17.208], [-4.485, 4.35, 17.179], [-0.981, 3.462, 17.131], [-10.541, 2.585, 17.185], [-7.012, 1.75, 17.199], [-3.504, 0.895, 17.143], [-0.021, -0.004, 17.129], [-9.518, -0.872, 17.211], [-6.012, -1.717, 17.198], [-2.525, -2.583, 17.177], [-8.497, -4.356, 17.186], [-5.012, -5.212, 17.207], [-7.518, -7.838, 17.16], [-3.506, 8.375, 15.493], [-6.014, 5.796, 15.499], [-2.489, 4.94, 15.46], [-8.527, 3.175, 15.49], [-5.033, 2.345, 15.466], [-1.51, 1.451, 15.424], [-11.027, 0.549, 15.484], [-7.526, -0.276, 15.492], [-4.036, -1.143, 15.465], [-4.531, 11.828, 15.459], [-9.992, -2.889, 15.485], [-6.496, -3.75, 15.49], [-7.023, 9.248, 15.498], [-8.979, -6.361, 15.45], [-9.499, 6.641, 15.49], [-12.015, 4.016, 15.45], [-11.52, -1.46, 13.803], [-4.014, 6.37, 13.797], [-10.5, -4.905, 13.785], [-6.528, 3.778, 13.798], [-3.018, 2.912, 13.774], [-9.503, -8.391, 13.768], [-9.025, 1.153, 13.804], [-5.53, 0.305, 13.792], [-2.02, -0.59, 13.774], [-12.527, 1.995, 13.785], [-8.003, -2.307, 13.804], [-4.509, -3.184, 13.798], [-5.02, 9.809, 13.796], [-6.983, -5.78, 13.792], [-7.51, 7.23, 13.804], [-10.008, 4.622, 13.792], [-3.005, 10.411, 10.426], [-5.51, 7.808, 10.426], [-2.004, 6.941, 10.426], [-8.014, 5.205, 10.426], [-4.508, 4.338, 10.426], [-1.002, 3.47, 10.426], [-10.519, 2.603, 10.426], [-7.012, 1.735, 10.426], [-3.506, 0.868, 10.426], [0.0, 0.0, 10.426], [-9.517, -0.868, 10.426], [-6.011, -1.735, 10.426], [-2.504, -2.603, 10.426], [-8.515, -4.338, 10.426], [-5.009, -5.205, 10.426], [-7.513, -7.808, 10.426], [-3.506, 8.386, 8.745], [-6.011, 5.784, 8.745], [-2.504, 4.916, 8.745], [-8.515, 3.181, 8.745], [-5.009, 2.314, 8.745], [-1.503, 1.446, 8.745], [-11.02, 0.578, 8.745], [-7.513, -0.289, 8.745], [-4.007, -1.157, 8.745], [-4.508, 11.857, 8.745], [-10.018, -2.892, 8.745], [-6.512, -3.76, 8.745], [-7.012, 9.254, 8.745], [-9.016, -6.362, 8.745], [-9.517, 6.651, 8.745], [-12.021, 4.049, 8.745], [-11.52, -1.446, 7.036], [-4.007, 6.362, 7.036], [-10.519, -4.916, 7.036], [-6.512, 3.76, 7.036], [-3.005, 2.892, 7.036], [-9.517, -8.386, 7.036], [-9.016, 1.157, 7.036], [-5.51, 0.289, 7.036], [-2.004, -0.578, 7.036], [-12.522, 2.024, 7.036], [-8.014, -2.314, 7.036], [-4.508, -3.181, 7.036], [-5.009, 9.832, 7.036], [-7.012, -5.784, 7.036], [-7.513, 7.23, 7.036], [-10.018, 4.627, 7.036]]}}], "run_times": ["starting structure from the learned potential PET-MAD, 2 runs (82 to 148 atoms): 31 to 36 s each on 16 vCPUs (AMD EPYC).", "r²SCAN+rVV10 relaxation in our DFT code (82 atoms): 848 s on 16 vCPUs (AMD EPYC).", "r²SCAN+rVV10 single point in our DFT code, 2 runs (82 to 148 atoms): 192 to 236 s each on 60 vCPUs (AMD EPYC).", "r²SCAN+rVV10 single points on the whole and its two parts in our DFT code (82 atoms): 139 s on 16 vCPUs (AMD EPYC).", "r²SCAN+rVV10 relaxation in our DFT code (148 atoms): 933 s on 60 vCPUs (AMD EPYC).", "r²SCAN+rVV10 single points on the whole and its two parts in our DFT code (148 atoms): 338 s on 60 vCPUs (AMD EPYC)."]}